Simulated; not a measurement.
{"formula": "CeNiGa2", "space_group": "Cmmm", "property": "a calculation that gave no result", "of": {"calculation": "magnetocrystalline anisotropy", "settings": {"functional": "r2SCAN", "self-consistent": false}}, "method": {"name": "magnetocrystalline anisotropy, for the crystal as relaxed in r²SCAN", "program": "dft"}, "notes": ["The remaining notes are on the crystal's structure and ground state.", "r²SCAN leaves the 4f electron of trivalent Ce at the Fermi level, which can make an insulator a metal. A partly filled 4f shell has several states in r²SCAN, and a calculation can end in one that is up to 0.1 eV per atom above the lowest.", "r²SCAN can give a metal moments that are too large, or that the real one lacks, and can choose the wrong order."], "caution": "The crystal's structure or ground state is in some doubt; see the notes after the results.", "structure": {"cell": {"a": 4.176, "b": 17.429, "c": 4.165}, "sites": [["Ce", "4i", 0, 0.3586, 0], ["Ni", "4j", 0, 0.0725, 0.5], ["Ga", "2a", 0, 0, 0], ["Ga", "2c", 0.5, 0, 0.5], ["Ga", "4j", 0, 0.2096, 0.5]], "relaxed_in": "r²SCAN", "starting_structure": "a calculated one from the Materials Project"}, "ground_state": {"method": "r²SCAN", "program": "dft", "energy_above_hull_meV_per_atom": 0, "magnetic_order": "antiferromagnetic", "kind_of_order_is_decided_in_this_method": false}, "notes_on_the_results": {"notes": ["The anisotropy is not settled, since the spins' response to spin–orbit coupling could not be solved.", "The remaining notes are on the crystal's structure and ground state.", "The magnetic order is undecided, since the lowest states are too close to rank with confidence.", "A distortion to a lower symmetry strains the crystal by up to 0.2%, which is averaged out in the structure that is given."]}, "run_times": {"this_calculation": ["r²SCAN single point with force-theorem magnetic anisotropy, stopped by an error (16 atoms, 147 k-points, spin-polarised): 5.6 min on 16 vCPUs (AMD EPYC)."]}}